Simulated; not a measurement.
{"formula": "HgCd7Te8", "space_group": "F-43m", "property": "barrier to an ion's migration", "of": {"ion": "Cd", "charge": 2, "mechanism": "interstitial", "path": "the easiest"}, "method": {"name": "HSE06 in a supercell, on paths from nudged elastic bands in the learned potential PET-MAD", "program": "The DFT code, with UPET 0.3.1 and ASE 3.30 for the paths", "known_error": "In our tests on 21 barriers of charged defects in insulators, nearly all of them vacancies, HSE06 missed the measured one by 0.16 eV on average and was too low in 17, where r²SCAN missed by 0.13 eV."}, "notes": ["The barrier is the least energy, above the lowest form of one isolated interstitial, at which the hops that were found join into an endless path. The energy to make the interstitial, its binding to other defects, and zero-point motion are left out.", "The potential's own values, the hops' lengths and the size corrections come from structures that the learned potential PET-MAD relaxed and DFT didn't. The potential was trained on r²SCAN, and has no notion of charge.", "Each energy has its own size correction, for the strain between the defect and its periodic copies, which the potential finds in a cell of 256 atoms.", "HSE06 samples the supercell's whole zone with a mesh of 4 k-points.", "The search follows a limited number of forms and hops, and can miss a lower path.", "Fixed settings of the search for hops, unless a run says otherwise: BFGS relaxes the defect's forms to 0.015 eV/Å or for 150 steps, whichever comes first. A band starts with 5 to 9 images between its ends, and has springs of 1 eV/Å² and the improved tangent. FIRE moves it to 0.3 eV/Å or for 25 steps, and then, with its top image climbing and looser limits for the others, to 0.04 eV/Å or for 80 steps. A band that passes a resting place is split there. A top image that hasn't settled is then moved on its own, by BFGS. A hop is given up if its ends relax to other places, if over 0.12 eV/Å is left on its top image, or if an atom jumps over 2.2 Å between images. In a larger cell BFGS relaxes each form and saddle to 0.01 eV/Å or for 110 steps, with a saddle kept from moving along its band. Any band still running 120 minutes into the search is stopped, and so is any relaxation at 180 minutes.", "Fixed settings of DFT's correction of a hop: it takes up to 10 quasi-Newton steps, which start from the potential's force constants and move no atom over 0.2 Å. They end once the next is predicted to change the energy by under 0.02 eV, or 0.06 after the last that is allowed, and that change is added. A saddle whose first forces reach 0.15 eV/Å (rms) is also tested by a step off it, if any step is left. HSE06 takes its own such steps after the semilocal functional's, from that one's geometry and force constants wherever it has settled the cell.", "The values leave out spin–orbit coupling.", "The remaining notes are on the crystal's structure and ground state.", "Without spin–orbit coupling, a narrow gap in r²SCAN+rVV10 of a compound of Sb, Te, Hg or Tl can be too wide as well as too narrow.", "With spin–orbit coupling a gap in r²SCAN+rVV10 is usually too narrow, so it needn't be nearer the real one than the gap without."], "caution": "The crystal's structure or ground state is in some doubt; see the notes after the results.", "values": {"barrier_eV": 0.74, "path_crosses_the_crystal": "in all three directions", "hops_calculated_in_DFT": [{"between": "form B and form D", "length_Å": 2.76, "direction": "along ⟨111⟩", "saddle_above_the_lowest_form_eV": 0.68}, {"between": "form C and form D", "length_Å": 2.87, "direction": "along ⟨111⟩", "saddle_above_the_lowest_form_eV": 0.74}], "energy_above_the_lowest_form_eV": {"form A": 0.0, "form D": 0.68}, "neighbours_of_the_moving_ion": {"at_the_limiting_saddle": "3 Te at 2.82 Å and 1 Hg at 3.80 Å", "nearest_other_atom_there": "Cd at 3.03 Å", "nearest_Te_there_had_they_not_moved": "2.79 Å"}, "size_correction_in_the_barrier_eV": 0.04, "by_the_learned_potential_alone": {"barrier_eV": 0.79, "energies_along_the_limiting_hop_without_size_correction_eV": [0.27, 0.36, 0.56, 0.7, 0.75, 0.63, 0.55], "limiting_hop_bows_by_Å": 0.0}}, "structure": {"cell": {"a": 13.037}, "sites": [["Hg", "4a", 0, 0, 0], ["Cd", "4b", 0.5, 0.5, 0.5], ["Cd", "24g", 0.0003, 0.25, 0.25], ["Te", "16e", 0.375, 0.375, 0.375], ["Te", "16e", 0.8747, 0.8747, 0.8747]], "relaxed_in": "r²SCAN+rVV10", "starting_structure": "an ordered model of a disordered alloy, made by putting other elements into a structure from the Materials Project or the Crystallography Open Database and relaxing it with the learned potential PET-OMat"}, "ground_state": {"method": "r²SCAN+rVV10", "program": "dft", "energy_above_hull_meV_per_atom": 2, "magnetic_order": "none"}, "notes_on_the_results": {"notes": ["The supercell has 64 atoms and repeats every 13.0 Å, with the crystal's lattice held. The interstitial is made by adding Cd²⁺, against a uniform background charge, so no polaron goes with it. The lattice is r²SCAN+rVV10's, and HSE06's own could give another barrier. Nothing is added to HSE06 for the dispersion forces that the ground state's method has. The potential has no notion of charge, so its own energies may be those of another charge.", "As the potential relaxes it, without DFT, the interstitial can rest in several forms. Form A is at (0.25, 0.25, 0.75), with 4 Te at 2.89 Å and 6 Cd at 3.35 to 3.38 Å. Form B, which is 0.26 eV higher, is at (0.25, 0.00, 0.00), with 4 Te at 2.85 to 2.88 Å and 1 Hg at 3.47 Å. Form C, which is 0.28 eV higher, is at (0.25, 0.75, 0.75), with 4 Te at 2.86 Å and 6 Cd at 3.41 Å. Form D, which is 0.63 eV higher, is at (0.12, 0.62, 0.62), with 1 Hg at 2.95 Å and 6 Te at 3.23 Å.", "For comparison, r²SCAN+rVV10 by the DFT code puts the limiting saddle 0.72 eV above the same form of the interstitial, with the same correction for the cell's size, where HSE06 has 0.74.", "On the interstitial and the saddle as r²SCAN+rVV10 had relaxed them, HSE06 found forces of 0.03 and 0.02 eV/Å (rms), so small that the gain from relaxing was only estimated.", "In the supercell the potential has 0.75 eV for the saddle that limits its own easiest path, and on the same structures, with no atom moved, a second potential, PET-OMat, has 0.65 eV.", "The remaining notes are on the crystal's structure and ground state.", "The ground state's band edges weren't searched for again with spin–orbit coupling, so its gap with that may be too wide."]}, "run_times": {"this_property": ["HSE06 single point (16 atoms, 4 k-points): 25 s on 16 vCPUs (Intel Xeon).", "HSE06 single point, 4 runs (65 atoms, 4 k-points, charged cell): 1.9 to 2.6 min each on 32 vCPUs (AMD EPYC), summing to 9.4 min.", "r²SCAN+rVV10 single point (16 atoms, 4 k-points): 11 s on 4 vCPUs (Intel Xeon).", "r²SCAN+rVV10 single point, 8 runs (65 atoms, 4 k-points, charged cell): 19 to 36 s each on 16 vCPUs (AMD EPYC), summing to 3.5 min.", "The learned potential PET-MAD, relaxations and nudged elastic bands for an interstitial's hops (65 atoms, at least 3 paths, minima and saddles relaxed again with 257 atoms): 3.1 min on 16 vCPUs (AMD EPYC).", "The learned potential PET-MAD, finite-difference Hessian to precondition DFT's steps, 4 runs (65 atoms): 40 to 44 s each on 4 vCPUs (AMD EPYC), summing to 2.8 min.", "Together these used 7.1 vCPU-hours."]}}